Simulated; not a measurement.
{"formula": "CaAuIn4", "space_group": "Pmma", "property": "orbital make-up of the electronic states", "method": {"name": "r²SCAN, with Löwdin's projections of the states", "program": "our DFT code", "known_error": "In our tests on 61 crystals, our DFT code and VASP agreed within 0.05 eV on a centre and 1 point on a share nine times in ten, but another choice of orbitals often changes a share by 10 to 60% of itself, and typically moves a centre by 0.1 eV, or by 0.3 for an early metal's d and 0.7 for a metal's p."}, "notes": ["Our DFT code projects the states on free atoms' orbitals, made orthogonal by Löwdin's method, and our own script averages over energy, so counts and shares are approximate.", "A shell's centre is the mean energy of the middle 80% of its filled states, over all its element's atoms, and its marks are the means around their 10% and 90% points. Its count includes its share of the bonds, so a formally empty shell has one too.", "Energies are from the Fermi level, and states are counted down to −12 eV, or −17 for In 5s and In 5p. A shell may have gaps between its marks, so its centre is a mean and needn't be a level. Weight in a distant band can pull a mark far out, and the centre too.", "Densities of states are of both spins, and are converged to about 5%, except beside narrow peaks and in dips. Those at the Fermi level are averaged over about 0.1 eV, so beside a steep edge they take in its tail.", "The rest of the states lies in shells that aren't named, such as most elements' outer s, or in no orbital, as between the atoms. Most metals' empty p shells aren't projected on, so their neighbours' counts and shares take in part of that weight.", "The empty d shell of Ca is projected on for the shares, and not for the counts.", "The d shell of Ca is wide enough to take in part of the neighbours' states, so its weight at the Fermi level can be too high.", "These states are calculated without spin–orbit coupling, which would split Au 5d and In 5p."], "structure": {"cell": {"a": 7.867, "b": 4.622, "c": 8.299}, "sites": [["Ca", "2e", 0.25, 0, 0.3748], ["Au", "2e", 0.25, 0, 0.7342], ["In", "2a", 0, 0, 0], ["In", "2f", 0.25, 0.5, 0.0805], ["In", "4j", 0.0547, 0.5, 0.6754]], "relaxed_in": "r²SCAN", "starting_structure": "a calculated one from the Alexandria database"}, "values": {"filled_shells": {"Au 5d": {"electrons_per_atom": 9.6, "centre_eV": -5.12, "lower_mark_eV": -5.9, "upper_mark_eV": -4.0}, "In 5s": {"electrons_per_atom": 1.3, "centre_eV": -5.32, "lower_mark_eV": -8.5, "upper_mark_eV": -1.3}, "In 5p": {"electrons_per_atom": 2.1, "centre_eV": -3.2, "lower_mark_eV": -7.3, "upper_mark_eV": -0.6}}, "states_at_the_fermi_level_per_eV_per_atom": 0.39, "mean_states_per_eV_per_atom_in_ranges_from_the_fermi_level": {"−1.5 to 0 eV": 0.39, "−0.3 to 0 eV": 0.42, "0 to 0.3 eV": 0.38, "0 to 1.5 eV": 0.44}, "shares_at_the_fermi_level_percent": {"In 5p": 58, "In 5s": 19, "Ca 3d": 13, "Au 5d": 3, "the rest": 8}, "states_at_the_fermi_level_per_eV_per_atom_of_its_element": {"Ca 3d": 0.29, "Au 5d": 0.069, "In 5s": 0.11, "In 5p": 0.34}}, "ground_state": {"method": "r²SCAN", "program": "our DFT code", "energy_above_hull_meV_per_atom": 94, "magnetic_order": "none"}, "notes_on_the_results": {"notes": ["Within 1.5 eV of the Fermi level the density of states, per eV and atom and averaged over about 0.1 eV, is highest (0.49) at +0.70 eV. Within 1.5 eV of the Fermi level it is lowest (0.33) at −0.95 eV.", "The remaining notes are on the crystal's structure and ground state.", "Another structure of this formula, one from Alexandria in space group P2_1/m, lies 74 meV per atom below the crystal."]}, "run_times": {"this_property": ["Our DFT code, r²SCAN single point with density of states, 2 runs (12 atoms, 200 k-points, 1,008-point k-mesh for the density of states): 50 to 90 s each on 16 vCPUs (Intel Xeon).", "Of these, the runs added for the analysis of the shells (methods run: r²SCAN) used 13 vCPU-minutes.", "Of these, the runs added for the analysis of the Fermi level (methods run: r²SCAN) used 24 vCPU-minutes.", "A calculation may also rest on runs that weren't added for it."]}}